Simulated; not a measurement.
{"formula": "Fe2ZnC", "space_group": "R3m", "property": "relaxed structure and formation energy", "method": {"name": "r²SCAN", "program": "dft", "known_error": "On magnetic metals in our tests, it missed measured formation enthalpies by 0.08 eV per atom and volumes by 2% on average. Its competing phases and elements may have used any of our builds. Put on one zero, their energies agreed within 0.13 meV per atom in nine of ten, but about one magnetic run in fifty ended in another state."}, "notes": ["A learned potential took the relaxation's first steps, and DFT finished it. No distortion of lower symmetry was looked for, except any that an order of spins or orbitals brings, so the crystal may be unstable against one.", "The hull is built from a list of measured and predicted phases of these elements, in the same method. Most of those were relaxed by a learned potential and then loosely by DFT, which in a few left the potential's cell as it was.", "In our tests the cohesive energies of 22 transition metals missed by 0.4 eV per atom on average, and a compound carries its elements' errors in proportion.", "The states at the Fermi level are averaged over about 0.1 eV.", "A label such as Fe1 counts that element's sites, in the structure's order.", "Our list of phases has no other structure of this formula, so none was compared.", "r²SCAN puts the magnetic metals Cr, Fe and Co too low in energy beside many of their compounds, so one that has been made can seem unstable, most of all where that element is among its competing phases. In our tests, the formation energies of CoSb, Co₂P, Zr₂Co, HfCo₂, FeGe, FeSi and Cr₃Si lay about 0.1 to 0.2 eV per atom above measured ones, but those of Pt's alloys with Cr or Fe (CrPt₃, FePt, FePt₃ and Fe₃Pt) lay about as far below.", "r²SCAN can give a metal moments that are too large, or that the real one lacks, and can choose the wrong order."], "structure": {"cell": {"a": 2.78, "c": 18.79}, "sites": [["Fe", "3a", 0, 0, 0], ["Fe", "3a", 0, 0, 0.2223], ["Zn", "3a", 0, 0, 0.4443], ["C", "3a", 0, 0, 0.6113]], "relaxed_in": "r²SCAN", "before_relaxation": {"source": "a calculated one from the Alexandria database", "space_group": "R3m", "cell": {"a": 2.813, "c": 18.716}, "sites": [["Fe", "3a", 0, 0, 0], ["Fe", "3a", 0, 0, 0.2237], ["Zn", "3a", 0, 0, 0.4452], ["C", "3a", 0, 0, 0.6118]]}}, "values": {"formation_energy_eV_per_atom": 0.168, "energy_above_hull_meV_per_atom": 179, "cohesive_energy_eV_per_atom": 4.44, "band_gap_eV": 0.0, "states_at_fermi_level_per_eV_per_atom": 0.31, "unenhanced_sommerfeld_coefficient_mJ_per_K2_per_mol_of_atoms": 0.74, "density_g_per_cm3": 7.49, "volume_Å3_per_atom": 10.48, "magnetic_order": "ferromagnetic", "kind_of_order_is_decided_in_this_method": true, "net_moment_μB_per_formula_unit": 3.13, "dimensions_of_bonding": 3, "is_polar": true, "nearest_neighbours_Å": {"Fe–C": 1.91, "Fe–Zn": 2.63}, "neighbours": {"Fe1": "3 C at 1.91 Å, 3 Zn at 2.63 Å and 9 Fe (3 at 2.63 and 6 at 2.78 Å)", "Fe2": "3 C at 1.91 Å, 9 Fe (3 at 2.63 and 6 at 2.78 Å) and 3 Zn at 2.64 Å", "Zn": "6 Fe (3 at 2.63 and 3 at 2.64 Å) and 6 Zn at 2.78 Å", "C": "6 Fe at 1.91 Å [CFe₆ octahedron, angles 87 to 93°]"}, "lowest_mixture_of_other_formulas": [{"formula": "Fe", "share_of_atoms": 0.389}, {"formula": "Fe4Zn9", "space_group": "I-43m", "share_of_atoms": 0.361, "formation_energy_eV_per_atom": -0.031, "structure_is_from": "the Materials Project"}, {"formula": "C", "share_of_atoms": 0.25}], "energy_above_that_mixture_meV_per_atom": 179}, "notes_on_the_results": {"notes": ["Through its 3 C, each Fe shares edges with 3 Fe, and corners with 9 Fe (Fe–C–Fe 93 to 180°). That count leaves out Zn.", "The formation energy is relative to ferromagnetic bcc Fe, hcp Zn and graphite."]}, "run_times": {"relaxation_and_ground_state": ["The learned potential PET-OMat, first guess at the structure, which DFT may not use (4 atoms): 7 s on 4 vCPUs (AMD EPYC).", "r²SCAN single point, 12 runs: from 7 s (4 atoms, 256 k-points, spin-polarised) to 18 s (8 atoms, 675 k-points, spin-polarised, light settings) on 4 vCPUs (AMD EPYC), summing to 2.2 min.", "r²SCAN single point, 10 runs (spin-polarised): from 8 s (8 atoms, 484 k-points, light settings) to 74 s (16 atoms, 1,600 k-points) on 16 vCPUs (AMD EPYC), summing to 3.1 min.", "r²SCAN relaxation (4 atoms, 968 k-points, spin-polarised, 7 steps): 22 s on 4 vCPUs (AMD EPYC).", "r²SCAN relaxation, 6 runs (spin-polarised): from 10 s (8 atoms, 484 k-points, 6 steps) to 37 s (16 atoms, 216 k-points, 6 steps) on 16 vCPUs, summing to 2.2 min.", "r²SCAN single point with band energies (4 atoms, 6,400 k-points, bands at 582 k-points, spin-polarised): 20 s on 16 vCPUs (AMD EPYC).", "Together these used 1.7 vCPU-hours."]}}